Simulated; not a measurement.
{"material": "amorphous Si₀.₈Nb₀.₂O₁.₈N₀.₂ on GaN", "family": "amorphous insulators on GaN and silicon carbide", "design": {"channel": "GaN", "host": "Si", "guest": "Nb", "share": 0.2, "nitrogen": 0.1}, "what": "one cell of amorphous Si₀.₈Nb₀.₂O₁.₈N₀.₂", "formula": "Nb8N8O72Si32", "method": "Quenched from the melt with the learned potential PET-MAD, which also gave the vibrations, and relaxed with its cell in r²SCAN (our DFT code). The gap with vibrations is from one snapshot, so its difference from the gap at rest is noisy. A gap is at Γ. It passes over one filled level for every 20 anions, and up to as many empty ones that are spread over fewer than ten atoms. The optical permittivity is from r²SCAN in VASP.", "check_against_measurements": {"summary": "Barriers for holes were compared with 18 photoemission values from three groups, mostly of simple oxides on GaN. A change of insulator within one group's values was 0.63 eV off, against 1.03 eV for predicting no change, but among the metal oxides alone it was hardly better than predicting no change. Barriers for electrons failed the same check (1.6 eV off, no better than no change), and oxynitrides, the interface's own dipole and the other properties are unchecked.", "properties": {"barrier for holes": {"bar": "missed, with an error in a change of 0.63 eV, where 0.5 was allowed and predicting no change gives 1.03", "least_change_taken_as_resolved": "0.65 eV"}}, "failed": {"barrier for electrons": "an error in a change of 1.63 eV, against a bar of 0.50 and 1.60 for predicting no change"}}, "known_limit": "Against 12 measured cases on GaN and SiC, ten of this method's conduction edges were within about 0.8 eV, as often high as low. MgO's was about 3 eV too low, and that of an oxide of Al and Ti 1.5 eV too high. So a change in the barrier for electrons between insulators was no better than predicting none.", "caveats": ["By our own rule, a cell is partly crystallised if its cations' strongest Bragg peak is over half a perfect crystal's. Glassy ones have 0.15 to 0.4 of it, and some lie between.", "The hybrid's gaps of these glasses can miss those of real films by about 2 eV either way. Silica's is 9.9 eV against a measured 8.9 (Afanas'ev and Stesmans, 2000), and MgO's barriers on GaN are 2.3 eV for holes and 0.1 for electrons, against a measured 1.2 and 2.8 (Supardan and colleagues, 2019)."], "quench_ps": 13.8, "partly_crystallised": false, "density_g_cm3": 2.778, "optical_permittivity_zz": 2.751, "gap_ev": {"r2scan": 3.364, "hse06": 4.732, "dielectric_dependent_pbe0": 6.532, "dielectric_dependent_pbe0_with_vibrations": 6.662}, "cations": {"Nb": {"anions_around": 5.25, "median_bond_angstrom": 1.948}, "Si": {"anions_around": 4.0, "median_bond_angstrom": 1.63}}, "largest_force_left_ev_angstrom": 0.043, "structure_from_learned_potential": {"lattice_angstrom": [[11.999, 0.0, 0.0], [0.0, 11.999, 0.0], [0.0, 0.0, 11.999]], "sites_fractional": [["O", 0.3142, 0.7285, 0.086], ["O", 0.447, 0.0754, 0.4824], ["O", 0.4702, 0.7324, 0.7195], ["N", 0.6638, 0.3321, 0.7856], ["O", 0.6856, 0.7316, 0.6819], ["Si", 0.1551, 0.8848, 0.5158], ["Nb", 0.5727, 0.4168, 0.8631], ["O", 0.8125, 0.2316, 0.238], ["O", 0.6547, 0.1656, 0.1072], ["O", 0.0013, 0.8657, 0.8309], ["O", 0.3095, 0.6653, 0.3341], ["O", 0.6048, 0.1173, 0.8318], ["Si", 0.8365, 0.5751, 0.4282], ["O", 0.6534, 0.1873, 0.4109], ["Nb", 0.0735, 0.3074, 0.8754], ["O", 0.2375, 0.857, 0.2573], ["Nb", 0.3564, 0.4272, 0.6286], ["O", 0.3689, 0.1856, 0.0129], ["O", 0.0225, 0.369, 0.5889], ["Si", 0.6216, 0.0348, 0.1189], ["Si", 0.2916, 0.4569, 0.113], ["O", 0.8899, 0.0483, 0.3676], ["Si", 0.6618, 0.1986, 0.7398], ["Si", 0.8969, 0.3936, 0.0433], ["Si", 0.0761, 0.4644, 0.6689], ["O", 0.8507, 0.0729, 0.0803], ["O", 0.2697, 0.3939, 0.995], ["N", 0.4255, 0.5265, 0.0968], ["Si", 0.4138, 0.6592, 0.0331], ["O", 0.064, 0.941, 0.4329], ["O", 0.5847, 0.9089, 0.776], ["O", 0.0603, 0.6878, 0.284], ["O", 0.2217, 0.246, 0.8576], ["Si", 0.222, 0.9851, 0.2208], ["O", 0.4494, 0.5075, 0.7331], ["Si", 0.9167, 0.7852, 0.9014], ["O", 0.614, 0.3931, 0.0144], ["O", 0.209, 0.4316, 0.6796], ["N", 0.6643, 0.9717, 0.9952], ["O", 0.7039, 0.8376, 0.3714], ["Si", 0.3966, 0.3389, 0.279], ["Si", 0.892, 0.1074, 0.7697], ["Si", 0.0114, 0.9022, 0.7021], ["Si", 0.9833, 0.7541, 0.1915], ["O", 0.81, 0.6135, 0.3036], ["Si", 0.3276, 0.2861, 0.9328], ["O", 0.4322, 0.3324, 0.8619], ["O", 0.275, 0.01, 0.0973], ["O", 0.0238, 0.3507, 0.021], ["O", 0.4882, 0.0333, 0.1373], ["Si", 0.7667, 0.8764, 0.2536], ["O", 0.9073, 0.6736, 0.483], ["Si", 0.3789, 0.5736, 0.3973], ["Si", 0.9299, 0.5455, 0.8499], ["Si", 0.3676, 0.9915, 0.4127], ["O", 0.885, 0.8697, 0.005], ["O", 0.4573, 0.8982, 0.3611], ["O", 0.6967, 0.9915, 0.2257], ["O", 0.4468, 0.9971, 0.9319], ["N", 0.6837, 0.5814, 0.1236], ["Si", 0.3911, 0.0555, 0.0432], ["Nb", 0.5578, 0.7897, 0.3997], ["O", 0.9156, 0.4675, 0.4291], ["Si", 0.9363, 0.3492, 0.4879], ["O", 0.1271, 0.7519, 0.5079], ["O", 0.4094, 0.4678, 0.3225], ["O", 0.5308, 0.7289, 0.0451], ["O", 0.5559, 0.8377, 0.5533], ["O", 0.8337, 0.5739, 0.7564], ["O", 0.0883, 0.0166, 0.2341], ["Si", 0.0129, 0.7003, 0.5605], ["O", 0.1332, 0.9203, 0.6454], ["N", 0.9115, 0.8659, 0.2566], ["O", 0.3234, 0.525, 0.5107], ["Si", 0.5751, 0.995, 0.8818], ["Si", 0.7866, 0.1885, 0.112], ["O", 0.5441, 0.3995, 0.5052], ["O", 0.2878, 0.3512, 0.2008], ["Nb", 0.2033, 0.7083, 0.2052], ["O", 0.0883, 0.7833, 0.1101], ["O", 0.7209, 0.798, 0.1536], ["N", 0.9825, 0.2041, 0.8203], ["O", 0.8627, 0.4826, 0.9487], ["O", 0.0546, 0.5876, 0.6221], ["Si", 0.9933, 0.9688, 0.3212], ["Nb", 0.5658, 0.4592, 0.1489], ["O", 0.7889, 0.7539, 0.8634], ["Si", 0.8102, 0.9815, 0.9865], ["Nb", 0.5201, 0.2185, 0.4898], ["Si", 0.7304, 0.6574, 0.7865], ["Si", 0.8168, 0.5774, 0.1744], ["O", 0.4032, 0.2563, 0.3805], ["O", 0.5541, 0.7164, 0.2588], ["O", 0.872, 0.4541, 0.1609], ["O", 0.82, 0.285, 0.0275], ["Si", 0.6026, 0.4978, 0.4336], ["O", 0.814, 0.2927, 0.5126], ["O", 0.2989, 0.0516, 0.3131], ["Si", 0.5759, 0.8102, 0.6838], ["O", 0.7152, 0.5528, 0.4871], ["N", 0.0286, 0.4548, 0.8013], ["O", 0.5011, 0.3208, 0.1949], ["O", 0.971, 0.2546, 0.3976], ["O", 0.6266, 0.4657, 0.306], ["Nb", 0.8199, 0.1882, 0.3858], ["O", 0.3967, 0.6361, 0.9004], ["O", 0.9783, 0.6634, 0.8989], ["O", 0.9483, 0.02, 0.6831], ["O", 0.7865, 0.1611, 0.7053], ["Si", 0.4837, 0.6256, 0.7982], ["O", 0.5094, 0.6141, 0.441], ["O", 0.205, 0.5506, 0.1505], ["Si", 0.6233, 0.7073, 0.1408], ["O", 0.9576, 0.7954, 0.6389], ["O", 0.3864, 0.2862, 0.6004], ["O", 0.5867, 0.191, 0.6281], ["O", 0.2822, 0.9208, 0.49], ["O", 0.9011, 0.6703, 0.124], ["O", 0.8363, 0.0319, 0.8662], ["N", 0.6155, 0.5861, 0.8368]]}, "structure_after_r2scan": {"lattice_angstrom": [[11.611, 0.089, 0.026], [0.089, 12.157, -0.219], [0.026, -0.219, 12.312]], "sites_fractional": [["O", 0.3063, 0.7217, 0.0786], ["O", 0.4382, 0.0788, 0.4823], ["O", 0.4659, 0.7212, 0.7237], ["N", 0.668, 0.3224, 0.7904], ["O", 0.686, 0.7232, 0.6838], ["Si", 0.1521, 0.8798, 0.5158], ["Nb", 0.5812, 0.4151, 0.8682], ["O", 0.8178, 0.2317, 0.2385], ["O", 0.6544, 0.1686, 0.1076], ["O", 0.0111, 0.8568, 0.8314], ["O", 0.3078, 0.6719, 0.3323], ["O", 0.5963, 0.1098, 0.8213], ["Si", 0.8423, 0.5716, 0.4273], ["O", 0.6504, 0.1938, 0.4112], ["Nb", 0.0777, 0.309, 0.8691], ["O", 0.2461, 0.86, 0.2487], ["Nb", 0.3732, 0.4358, 0.6108], ["O", 0.3621, 0.1872, 0.0142], ["O", 0.0248, 0.3721, 0.5901], ["Si", 0.6194, 0.0399, 0.1138], ["Si", 0.2857, 0.456, 0.1158], ["O", 0.8829, 0.051, 0.3733], ["Si", 0.6579, 0.1916, 0.7372], ["Si", 0.9005, 0.3934, 0.0394], ["Si", 0.0844, 0.4665, 0.6674], ["O", 0.8546, 0.0738, 0.0797], ["O", 0.2658, 0.3919, 0.9989], ["N", 0.4223, 0.5242, 0.0992], ["Si", 0.4111, 0.6497, 0.0315], ["O", 0.0557, 0.9335, 0.4372], ["O", 0.5777, 0.9007, 0.7772], ["O", 0.059, 0.698, 0.2831], ["O", 0.2298, 0.2471, 0.8507], ["Si", 0.2202, 0.986, 0.2206], ["O", 0.4533, 0.4986, 0.734], ["Si", 0.922, 0.7832, 0.9015], ["O", 0.6245, 0.3976, 0.0175], ["O", 0.2223, 0.4377, 0.6678], ["N", 0.6629, 0.9776, 0.9899], ["O", 0.6995, 0.847, 0.3684], ["Si", 0.3942, 0.3434, 0.2777], ["Si", 0.8947, 0.1044, 0.7713], ["Si", 0.0169, 0.8943, 0.707], ["Si", 0.9794, 0.7592, 0.1923], ["O", 0.8176, 0.6093, 0.3068], ["Si", 0.3297, 0.2866, 0.9354], ["O", 0.4413, 0.3325, 0.8758], ["O", 0.2649, 0.0169, 0.0991], ["O", 0.031, 0.3497, 0.0139], ["O", 0.4822, 0.039, 0.1328], ["Si", 0.7582, 0.8825, 0.2508], ["O", 0.9094, 0.6701, 0.486], ["Si", 0.3732, 0.5801, 0.3961], ["Si", 0.9367, 0.543, 0.8524], ["Si", 0.3619, 0.9926, 0.4104], ["O", 0.8876, 0.8717, 0.0011], ["O", 0.4594, 0.9029, 0.3632], ["O", 0.6907, 0.996, 0.22], ["O", 0.4387, 0.9984, 0.9312], ["N", 0.6827, 0.5822, 0.1339], ["Si", 0.3828, 0.0589, 0.0417], ["Nb", 0.5559, 0.7914, 0.402], ["O", 0.9249, 0.4648, 0.4269], ["Si", 0.9392, 0.3511, 0.4892], ["O", 0.1299, 0.7477, 0.5072], ["O", 0.4011, 0.4715, 0.3226], ["O", 0.5278, 0.7211, 0.0484], ["O", 0.5509, 0.8262, 0.5578], ["O", 0.8417, 0.571, 0.7589], ["O", 0.0835, 0.0151, 0.2448], ["Si", 0.0164, 0.6962, 0.5634], ["O", 0.1393, 0.9115, 0.6453], ["N", 0.9056, 0.8703, 0.2567], ["O", 0.3194, 0.5401, 0.5087], ["Si", 0.5699, 0.9937, 0.8781], ["Si", 0.7906, 0.1903, 0.1141], ["O", 0.5312, 0.4182, 0.5089], ["O", 0.2824, 0.354, 0.2006], ["Nb", 0.2045, 0.7107, 0.2039], ["O", 0.0865, 0.7849, 0.1125], ["O", 0.7134, 0.8008, 0.1541], ["N", 0.9833, 0.2065, 0.8152], ["O", 0.8667, 0.4778, 0.9453], ["O", 0.0597, 0.5878, 0.6244], ["Si", 0.9874, 0.9675, 0.3282], ["Nb", 0.5677, 0.4582, 0.1498], ["O", 0.7916, 0.7545, 0.8601], ["Si", 0.8139, 0.985, 0.984], ["Nb", 0.5104, 0.2165, 0.4916], ["Si", 0.7341, 0.6551, 0.7864], ["Si", 0.8204, 0.5777, 0.1789], ["O", 0.4066, 0.2626, 0.3749], ["O", 0.5477, 0.7194, 0.2619], ["O", 0.8798, 0.4573, 0.155], ["O", 0.824, 0.2844, 0.0332], ["Si", 0.6002, 0.5027, 0.432], ["O", 0.8108, 0.3019, 0.5099], ["O", 0.2962, 0.0531, 0.3136], ["Si", 0.5709, 0.8004, 0.6858], ["O", 0.7176, 0.5518, 0.4852], ["N", 0.0401, 0.4555, 0.7984], ["O", 0.5001, 0.3246, 0.1919], ["O", 0.9759, 0.2527, 0.4023], ["O", 0.6263, 0.4622, 0.309], ["Nb", 0.8192, 0.1945, 0.3843], ["O", 0.3969, 0.6227, 0.902], ["O", 0.9823, 0.6604, 0.9055], ["O", 0.9539, 0.0113, 0.6916], ["O", 0.7852, 0.1476, 0.7037], ["Si", 0.4842, 0.6173, 0.7995], ["O", 0.5088, 0.6188, 0.4353], ["O", 0.1974, 0.5516, 0.1538], ["Si", 0.6179, 0.707, 0.1464], ["O", 0.9587, 0.7905, 0.6433], ["O", 0.3849, 0.2893, 0.5919], ["O", 0.5848, 0.1939, 0.6251], ["O", 0.2786, 0.9213, 0.4843], ["O", 0.8978, 0.6724, 0.1276], ["O", 0.8434, 0.0359, 0.87], ["N", 0.6207, 0.5833, 0.8373]]}, "run_times": ["r²SCAN and HSE06 on the channel's crystal in our DFT code (4 atoms): 11 s on 16 vCPUs (Intel Xeon).", "melt, quench and vibrations of the glass with PET-MAD, 6 runs (120 atoms): 1,281 to 1,448 s each on 4 vCPUs (Intel Xeon).", "r²SCAN relaxation of the glass in our DFT code, 6 runs (120 atoms): 197 to 695 s each on 16 vCPUs (AMD EPYC, Intel Xeon).", "levels of the glass in our DFT code, once with HSE06 and twice with dielectric-dependent PBE0, 6 runs (120 atoms): 261 to 996 s each on 16 vCPUs (AMD EPYC, Intel Xeon).", "melt and quench of the insulator on the channel with PET-MAD, 10 runs (296 atoms): 932 to 1,786 s each on 16 vCPUs (AMD EPYC, Intel Xeon).", "r²SCAN relaxation of the stack in our DFT code, 10 runs (386 atoms): 459 to 1,444 s each on 16 vCPUs (AMD EPYC, Intel Xeon)."]}